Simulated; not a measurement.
{"formula": "PtS2", "space_group": "Fd-3m", "property": "large polarons", "method": {"name": "r²SCAN, by Fröhlich's model and Feynman's solution of it, from the band masses, the Born charges and the vibrations at Γ", "program": "dft", "known_error": "In our tests on six simple semiconductors and halides, the electrons' coupling lay within 20% of the value that follows from measurements in five (listed by Devreese, arXiv:cond-mat/0004497) and was half of it in CuCl (whose measured phonon we took from memory), and holes, edges of d or f bands and compounds of Pb, Bi or Po weren't tested."}, "notes": ["Spin–orbit coupling is left out. Where an edge is made of the levels of Pt, other than s levels, it can change that carrier's mass severalfold, and the other values change with the mass.", "Masses are in electron masses, at the polar phonons' energy from each band edge, and α is the Fröhlich coupling. The model leaves out short-range forces, which can trap a carrier whatever its α.", "Here k is in the reciprocal vectors of the cell that is given.", "The remaining notes are on the crystal's structure and ground state.", "The gap in r²SCAN is typically 20 to 30% too narrow, by our tests."], "structure": {"origin_choice": 2, "cell": {"a": 10}, "sites": [["Pt", "16c", 0, 0, 0], ["S", "32e", 0.2385, 0.2385, 0.2385]], "relaxed_in": "r²SCAN", "starting_structure": "a calculated one from the Alexandria database"}, "values": {"electron_frohlich_coupling": 0.102, "electron_polaron_binding_meV": 4.0, "electron_polaron_mass_m_e": 0.41, "hole_frohlich_coupling": 0.218, "hole_polaron_binding_meV": 8.7, "hole_polaron_mass_m_e": 2.2, "mean_longitudinal_polar_phonon_meV": 40}, "ground_state": {"method": "r²SCAN", "program": "dft", "energy_above_hull_meV_per_atom": 0, "magnetic_order": "none"}, "notes_on_the_results": {"notes": ["ε∞ is 10.49 and ε₀ is 11.6, and 1/ε∞ − 1/ε₀, as a mean over directions, is 0.00878. The longitudinal polar modes that screen most lie at about 41 meV.", "Electrons, at X: the conductivity mass is 0.40, and α uses ⟨√m⟩² = 0.39, over 2 bands. Summed over the polar modes, α is 0.10, and with a mean phonon of 40 meV the length √(ħ/2mω) is 15.7 Å. The polaron is bound by 4.0 meV, and its mass is 0.41.", "Holes, at a point near k = (0.54, 0.52, 0): the conductivity mass is 2.1, and α uses ⟨√m⟩² = 1.8. Summed over the polar modes, α is 0.22, and with a mean phonon of 40 meV the length √(ħ/2mω) is 7.3 Å. The polaron is bound by 8.7 meV, and its mass is 2.2. With the band's anisotropy, the coupling adds to the polaron's mass, to first order, as α = 0.28 would in a round band. By direction and band, the masses run from about 0.67 to 5.9 or more, so one mass stands for them only roughly.", "Each band within 0.12 eV of an edge is calculated out to 0.4 Å⁻¹ from it, and interpolated smoothly between the calculated directions. The conductivity mass is from the carriers' mean squared speed in those bands, by Boltzmann's weights. Their kT is set to two fifths of the phonons' energy, so that a parabolic band's current would be carried at that energy.", "For the coupling and the range of masses, a band is taken as a parabola in each direction, which understates α and the polaron's mass where it flattens further out. Where it doesn't reach the phonons' energy, the parabola is fitted where it comes nearest to that, and is rough. In the coupling, a split-off band counts by its Boltzmann factor at 300 K, or is left out if it's over 0.04 eV away and flat in some direction. A polaron's mass is the conductivity mass times the factor that Feynman's whole solution gives for the ellipsoid that best fits its band."]}, "run_times": {"this_property": ["r²SCAN DFPT Γ-point phonons, permittivity and Born charges with their ground state (12 atoms, 4×4×4 k-mesh, further k-points of its own for the field's response): 28 s on 16 vCPUs (Intel Xeon).", "r²SCAN single point with band energies, 2 runs (12 atoms, 4×4×4 k-mesh): 5 s (bands at 1 k-point) and 10 s (bands at 56 k-points) on 4 vCPUs.", "r²SCAN single point with band energies (12 atoms, 4×4×4 k-mesh, bands at 197 k-points): 7 s on 16 vCPUs (Intel Xeon).", "r²SCAN single point with band energies (12 atoms, 4×4×4 k-mesh, bands at 197 k-points): 63 s on 4 vCPUs (Intel Xeon).", "Together these used 15 vCPU-minutes."]}}